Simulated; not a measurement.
{"formula": "Li3VO4·6H2O", "space_group": "R3", "property": "effective masses", "method": {"name": "r²SCAN without spin–orbit coupling or phonons, as the bare bands' conductivity masses, averaged over each edge's carriers at 300 K", "program": "The DFT code and BoltzTraP2 26.3.1"}, "notes": ["A carrier's mass is the harmonic mean over directions.", "The distance to the next band is the least at one k-point, among the states within 0.1 eV of the edge.", "Coordinates of k are in the reciprocal axes of the conventional cell.", "The remaining notes are on the crystal's structure and ground state.", "In a chromate or an alkali metal's vanadate, the gap in r²SCAN can be too wide, as four were by 15 to 23% in our tests."], "caution": "Some of these results are doubtful; see the notes after them.", "values": {"electron_mass_mₑ": 19, "electron_masses_by_direction_mₑ": {"in the ab plane": 19, "along c": 17}, "electron_density_of_states_mass_mₑ": 18, "effective_density_of_conduction_states_at_300_K_per_cm3": 1.9e+21, "conduction_bottom_at": "zone-boundary point k = (0, 1, 0.5)", "distance_to_the_next_conduction_band_eV": 0.0, "hole_mass_mₑ": 29, "hole_masses_by_direction_mₑ": {"in the ab plane": 29, "along c": 28}, "hole_density_of_states_mass_mₑ": 32, "effective_density_of_valence_states_at_300_K_per_cm3": 4.4e+21, "valence_top_at": "zone-boundary point k = (0.5, 0, 0.5)", "distance_to_the_next_valence_band_eV": 0.0}, "structure": {"cell": {"a": 9.581, "c": 8.663}, "sites": [["Li", "9b", 0.0385, 0.8146, 0], ["V", "3a", 0, 0, 0.564], ["O", "3a", 0, 0, 0.3662], ["O", "9b", 0.0102, 0.7609, 0.2242], ["O", "9b", 0.1646, 0.4624, 0.6022], ["O", "9b", 0.1822, 0.0344, 0.6323], ["H", "9b", 0.0017, 0.8491, 0.2767], ["H", "9b", 0.0854, 0.3462, 0.618], ["H", "9b", 0.1191, 0.781, 0.2553], ["H", "9b", 0.1726, 0.4724, 0.4873]], "relaxed_in": "r²SCAN", "starting_structure": "a calculated one from the Materials Project"}, "ground_state": {"method": "r²SCAN", "program": "dft", "energy_above_hull_meV_per_atom": 5, "magnetic_order": "none"}, "notes_on_the_results": {"notes": ["Two bands meet at the conduction bottom."], "on_the_method": {"known_error": "We have no test on bands as narrow as its electrons' and holes', whose masses depend strongly on the functional, and whose real carriers often hop as small polarons."}}, "run_times": {"this_property": ["r²SCAN single point with band energies, 4 runs (26 atoms, 54 k-points): from 9 s (bands at 50 k-points) to 27 s (bands at 320 k-points) on 16 vCPUs (AMD EPYC), summing to 69 s.", "r²SCAN single point with band energies (26 atoms, 54 k-points, bands at 1 k-point): 10 s on 4 vCPUs (AMD EPYC).", "BoltzTraP2, band interpolation and Boltzmann transport (26 atoms, 5 bands, 200 irreducible k-points): 4 s on 4 vCPUs (AMD EPYC).", "Together these used 19 vCPU-minutes."]}}